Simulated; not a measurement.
{"formula": "KZn(HSO4)(SO4)·2H2O", "space_group": "P1", "property": "Bader charges", "method": {"name": "r²SCAN, with Bader's analysis of the density", "program": "our DFT code", "known_error": "In our tests on over 100 crystals, our DFT code's and VASP's mean charges of an element differed by 0.01 e in the median, and by about 0.3 e at most, in perchlorates, where our DFT code's match a calculation with all the electrons."}, "notes": ["Sites are numbered by element in the order of the structure's list, and are given only where an element's atoms differ by 0.05 e or more.", "A Bader charge is not an oxidation state: in a salt it's usually smaller, and in an alloy it also counts how the atoms share the space.", "Our own script averages the atoms' charges, and gives any maximum of the density on a bond between two like atoms of a non-metal or metalloid to those atoms.", "The remaining notes are on the crystal's structure and ground state.", "The gap in r²SCAN is typically 20 to 30% too narrow, by our tests."], "values": {"mean_charges_e": {"K": 0.91, "Zn": 1.48, "H": 0.65, "S": 4.07, "O": -1.38}, "charges_of_unlike_sites_e": {"O1": -1.24, "O2": -1.42, "O3": -1.42, "O4": -1.41, "O5": -1.36, "O6": -1.41, "O7": -1.41, "O8": -1.43, "O9": -1.42, "O10": -1.23}, "mean_basin_volumes_Å3": {"K": 20.3, "Zn": 8.7, "H": 1.8, "S": 3.5, "O": 16.0}}, "structure": {"cell": {"a": 4.555, "b": 5.8, "c": 8.163, "alpha": 103.12, "beta": 98.85, "gamma": 95.93}, "sites": [["K", "1a", 0.017, 0.0041, -0.0001], ["Zn", "1a", 0.0077, 0.0055, 0.5097], ["H", "1a", 0.062, 0.6601, 0.6728], ["H", "1a", 0.3843, 0.7259, 0.6344], ["H", "1a", 0.4989, 0.5302, 0.0179], ["H", "1a", 0.619, 0.2652, 0.3902], ["H", "1a", 0.9276, 0.3368, 0.3392], ["S", "1a", 0.3915, 0.6815, 0.2663], ["S", "1a", 0.6091, 0.3158, 0.7465], ["O", "1a", 0.2005, 0.7886, 0.6537], ["O", "1a", 0.2157, 0.8799, 0.2995], ["O", "1a", 0.2163, 0.4465, 0.2349], ["O", "1a", 0.3573, 0.2842, 0.6], ["O", "1a", 0.4996, 0.7006, 0.0978], ["O", "1a", 0.4944, 0.2997, 0.9054], ["O", "1a", 0.6548, 0.7125, 0.402], ["O", "1a", 0.7862, 0.5517, 0.7728], ["O", "1a", 0.7915, 0.1189, 0.7094], ["O", "1a", 0.7955, 0.2034, 0.3554]], "relaxed_in": "r²SCAN", "starting_structure": "a calculated one from the Materials Project"}, "ground_state": {"method": "r²SCAN", "program": "our DFT code", "energy_above_hull_meV_per_atom": 3, "magnetic_order": "none"}, "run_times": {"this_property": ["Our DFT code, r²SCAN single point with Bader charges (19 atoms, 192 k-points): 28 s on 16 vCPUs (Intel Xeon)."]}}